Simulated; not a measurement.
{"material": "amorphous SiO₂/largely crystalline HfO₂ with an oxide layer of 75% Ti and 25% Lu", "family": "dipole layers between amorphous silica and largely crystalline hafnia", "design": {"dopant": "Ti", "codopant": "Lu", "share": 25}, "added_cations_1e14_per_cm2": {"Lu": 1.81, "Ti": 5.44}, "method": "Learned potentials made this structure. NEP89 quenched the two films, and PET-MAD relaxed them, and then, with every mass set to 25 u, melted the middle of the stack at 5000 K, held it at 3200 K for 4.5 ps, cooled it to 1400 K in 9 ps and then to 100 K, and relaxed it. r²SCAN at 500 eV (PAW, Γ point, dipole correction) then relaxed it for up to 12 steps, towards 0.12 eV/Å. Atoms tagged 0 stayed where the potentials put them, and those tagged 2 moved as one body. The undoped stacks' and crystalline oxides' values were calculated beforehand in the DFT code, with the same PAW files. A threshold shift is the vacuum step of a blank, which is the same stack with a layer of HfO₂, less this stack's.", "check_against_measurements": "This method missed its check: for six elements, differences between mean shifts were 0.32 V off, where 0.25 was allowed and predicting no change gives 0.44. That supports a large change's direction, and not its size. The other quantities are unchecked. No measured shift was compared for Lu. Measured with Ti alone, in other stacks: about +0.25 V for 1 nm of its oxide (Maeng et al., Applied Physics Letters 96, 082905, 2010).", "limits": "There is no silicon channel, gate metal or fixed charge, and the layer was put at the interface by hand. The potentials have no explicit long-range electrostatics. PET-MAD's energies favour large dipoles more than r²SCAN's do, so it probably exaggerates differences between layers. The slab's free faces can set its gap. The melt's height is fixed by an assumed volume for each oxide, which the added thickness mostly repeats.", "note": "This is one small glass. Its step scatters from glass to glass by 0.6 to 1.2 V, depending on the layer, so only the mean of many is a prediction. A state's shares are as the DFT code divides it among the atoms, and another division would give other shares.", "zero_of_the_shifts": "The blank only adds HfO₂ to HfO₂, which should shift nothing, yet its vacuum step lies 0.26 ± 0.05 V from that of the stack with no layer, for an unknown cause. So the zero of these shifts is unsure by about that much, and those from the blank were mostly more negative than the measured ones. This layer's mean shift is negative from the blank and positive from the stack with no layer, so the calculation doesn't show which way it moves a threshold.", "threshold_shift_of_all_cells_V": {"mean": -0.099, "standard_error": 0.064, "cells": 126, "mean_from_the_stack_with_no_layer": 0.167}, "r2SCAN": {"vacuum_step_hafnia_less_silica_eV": -1.652, "slab_gap_eV": 3.333, "highest_filled_state_shares": {"Si": 0.0, "O": 0.94, "Hf": 0.05, "Ti": 0.0, "Lu": 0.01}, "lowest_empty_state_shares": {"Si": 0.0, "O": 0.23, "Hf": 0.05, "Ti": 0.72, "Lu": 0.0}, "threshold_shift_V": -0.281, "largest_force_left_eV_per_angstrom": 0.104, "dopants": {"Lu": {"effective_coordination_number": 4.56, "oxygen_bond_angstrom": 2.157, "share_of_its_oxygens_on_Si": 0.6, "share_of_its_oxygens_on_Hf": 0.5}, "Ti": {"effective_coordination_number": 4.38, "oxygen_bond_angstrom": 1.867, "share_of_its_oxygens_on_Si": 0.46, "share_of_its_oxygens_on_Hf": 0.46}}, "Si_O_Si_bridges": 39, "oxygens_on_one_Si": 18, "O_O_bonds": 0}, "structure_from_the_learned_potentials": {"cell_angstrom": [10.5, 10.5, 29.0], "elements": "Si O O O O Si Si O O O Si O Si O O Si Si O Si Si O O O O O O O Si O O Si O O O O O O O Si O Si Si O O Si O Si O O O O Si O O O O Si O O O Si O O Si O O Si O O Si Si Si O Hf Hf O O O O O O O O Hf O Hf O O O O O Hf O Hf O Hf O O O O O Hf Hf O O Hf Hf O O O O O Hf Hf O O O O Hf Hf O O O O Hf Hf O O O O Hf Hf O O Hf Hf O Hf Hf O O O Hf O Ti Lu O O O Ti O O O O O O Lu O Ti O O O Ti Ti O O Ti", "tags": "00000101101101110010101010110010110000110110010101101101111000011010010022122212111111222121212112212111221211122211112212211211122222211221221111111111111111111111111", "positions_angstrom": [[2.89, 8.423, 5.87], [7.888, 6.806, 6.218], [8.286, 2.009, 7.197], [9.665, 8.575, 5.722], [4.387, 8.602, 5.295], [0.847, 2.072, 14.301], [6.776, 9.222, 8.752], [4.245, 3.53, 9.833], [0.975, 5.07, 12.812], [8.072, 8.752, 7.888], [6.905, 7.998, 17.204], [9.916, 7.03, 10.286], [1.938, 3.24, 6.937], [7.594, 0.082, 9.308], [5.025, 6.058, 19.62], [9.143, 5.646, 10.012], [1.843, 8.073, 8.411], [3.144, 2.26, 6.458], [7.081, 2.352, 14.71], [1.388, 6.0, 6.412], [6.218, 2.139, 10.616], [4.971, 0.527, 5.705], [3.565, 4.431, 13.231], [1.742, 9.541, 5.513], [9.897, 4.408, 10.809], [8.966, 5.626, 8.407], [7.632, 5.758, 10.562], [0.545, 3.825, 11.848], [0.643, 9.047, 7.87], [0.4, 2.81, 6.633], [9.151, 0.498, 9.794], [2.182, 4.626, 6.174], [3.3, 6.498, 17.771], [0.27, 3.09, 15.415], [7.006, 9.18, 5.46], [5.868, 2.868, 6.149], [1.496, 6.551, 7.944], [10.315, 5.756, 6.115], [0.197, 8.344, 10.799], [6.534, 8.178, 9.952], [8.16, 8.385, 6.294], [7.129, 1.388, 11.713], [8.673, 1.366, 11.12], [10.125, 0.452, 6.242], [8.85, 5.644, 6.783], [1.854, 3.38, 11.017], [0.329, 9.528, 6.332], [1.706, 8.219, 10.036], [4.987, 1.571, 8.209], [0.222, 2.566, 12.852], [2.83, 6.926, 12.879], [9.874, 1.693, 7.214], [9.979, 9.71, 10.312], [9.744, 5.971, 14.785], [2.157, 7.042, 5.435], [6.457, 10.469, 12.127], [6.812, 7.04, 11.138], [2.885, 5.679, 10.159], [2.109, 5.608, 15.116], [5.635, 9.435, 7.625], [4.702, 1.822, 6.616], [6.578, 3.609, 8.511], [3.113, 8.473, 7.487], [2.41, 5.486, 13.472], [0.637, 0.54, 14.896], [1.97, 3.516, 8.522], [2.736, 4.088, 9.85], [10.328, 1.296, 8.699], [8.047, 4.34, 6.319], [5.499, 2.685, 9.313], [7.188, 3.207, 7.041], [5.518, 9.542, 6.012], [3.475, 2.233, 21.877], [10.474, 0.763, 23.27], [9.271, 7.523, 13.613], [6.97, 2.233, 21.882], [5.22, 4.72, 23.647], [5.226, 7.162, 23.698], [4.804, 4.106, 17.432], [5.226, 9.97, 23.644], [5.282, 8.266, 17.094], [5.389, 3.544, 20.119], [8.779, 9.009, 20.106], [10.136, 10.481, 19.554], [0.431, 6.375, 17.534], [0.309, 4.973, 16.055], [10.472, 4.761, 21.69], [10.469, 7.484, 21.885], [10.48, 10.012, 21.686], [5.487, 2.13, 15.193], [1.727, 9.967, 23.641], [1.408, 2.583, 18.3], [3.472, 4.762, 21.692], [1.532, 8.036, 17.804], [10.473, 2.236, 21.884], [4.99, 1.975, 17.294], [7.35, 6.792, 16.238], [3.473, 7.482, 21.888], [8.721, 4.72, 23.646], [8.905, 6.275, 19.885], [6.977, 7.48, 21.879], [7.145, 5.462, 19.74], [0.18, 5.615, 19.556], [10.259, 4.009, 18.026], [1.727, 1.909, 23.694], [3.476, 0.763, 23.269], [3.831, 4.376, 19.42], [8.719, 7.165, 23.705], [9.016, 8.851, 14.888], [3.889, 10.044, 14.045], [8.476, 3.649, 20.102], [3.479, 10.007, 21.687], [6.973, 6.014, 23.274], [8.721, 3.35, 22.172], [7.646, 9.432, 17.411], [3.466, 2.287, 18.823], [8.211, 1.342, 15.146], [10.178, 1.471, 17.951], [6.972, 0.765, 23.273], [8.722, 8.6, 22.17], [3.349, 0.809, 16.701], [1.72, 4.717, 23.646], [8.727, 9.973, 23.638], [1.706, 3.884, 19.895], [3.576, 0.208, 19.641], [1.722, 8.598, 22.17], [5.202, 8.941, 20.102], [1.381, 7.179, 19.771], [6.944, 2.105, 17.41], [5.221, 1.914, 23.7], [5.222, 3.353, 22.172], [5.226, 8.598, 22.171], [1.717, 7.159, 23.7], [6.973, 10.01, 21.689], [10.468, 6.013, 23.276], [7.045, 9.827, 19.465], [6.811, 7.505, 18.796], [1.724, 3.351, 22.17], [3.47, 6.012, 23.277], [2.248, 4.0, 17.125], [8.721, 1.913, 23.699], [6.974, 4.758, 21.691], [8.514, 2.745, 18.37], [5.382, 0.578, 18.814], [4.669, 7.691, 18.718], [4.257, 2.529, 13.355], [5.0, 5.626, 15.482], [7.421, 4.653, 17.928], [3.125, 8.995, 18.767], [2.592, 10.448, 15.27], [0.049, 9.354, 17.996], [2.474, 1.973, 14.298], [1.578, 0.802, 19.626], [8.313, 0.938, 19.502], [4.03, 8.788, 11.172], [0.209, 8.247, 12.398], [9.381, 10.413, 16.112], [7.376, 3.929, 15.152], [3.639, 7.03, 11.269], [2.038, 8.9, 16.05], [6.874, 2.353, 13.054], [5.341, 6.478, 11.518], [6.585, 5.078, 16.273], [4.614, 10.095, 12.316], [3.973, 1.117, 11.839], [7.662, 7.544, 12.416], [3.528, 5.272, 16.439]]}, "structure_after_r2SCAN": {"cell_angstrom": [10.5, 10.5, 29.0], "elements": "Si O O O O Si Si O O O Si O Si O O Si Si O Si Si O O O O O O O Si O O Si O O O O O O O Si O Si Si O O Si O Si O O O O Si O O O O Si O O O Si O O Si O O Si O O Si Si Si O Hf Hf O O O O O O O O Hf O Hf O O O O O Hf O Hf O Hf O O O O O Hf Hf O O Hf Hf O O O O O Hf Hf O O O O Hf Hf O O O O Hf Hf O O O O Hf Hf O O Hf Hf O Hf Hf O O O Hf O Ti Lu O O O Ti O O O O O O Lu O Ti O O O Ti Ti O O Ti", "tags": "00000101101101110010101010110010110000110110010101101101111000011010010022122212111111222121212112212111221211122211112212211211122222211221221111111111111111111111111", "positions_angstrom": [[2.89, 8.423, 5.87], [7.888, 6.806, 6.218], [8.286, 2.009, 7.197], [9.665, 8.575, 5.722], [4.387, 8.602, 5.295], [1.104, 2.534, 14.276], [6.776, 9.222, 8.752], [4.272, 3.56, 9.878], [0.941, 5.471, 12.604], [8.072, 8.752, 7.888], [6.751, 8.864, 16.696], [9.969, 7.113, 10.194], [1.938, 3.24, 6.937], [7.613, 0.051, 9.355], [4.844, 6.963, 19.214], [9.168, 5.738, 9.99], [1.843, 8.073, 8.411], [3.144, 2.26, 6.458], [7.031, 3.011, 14.436], [1.388, 6.0, 6.412], [6.237, 2.094, 10.526], [4.971, 0.527, 5.705], [3.447, 4.854, 13.398], [1.742, 9.541, 5.513], [9.958, 4.483, 10.699], [8.966, 5.626, 8.407], [7.706, 5.842, 10.656], [0.603, 4.107, 11.788], [0.643, 9.047, 7.87], [0.4, 2.81, 6.633], [9.168, 0.526, 9.789], [2.182, 4.626, 6.174], [3.241, 7.345, 17.351], [0.836, 3.623, 15.468], [7.006, 9.18, 5.46], [5.868, 2.868, 6.149], [1.496, 6.551, 7.944], [10.315, 5.756, 6.115], [0.224, 8.401, 10.788], [6.491, 8.11, 9.854], [8.16, 8.385, 6.294], [7.206, 1.576, 11.69], [8.732, 1.468, 11.078], [10.125, 0.452, 6.242], [8.85, 5.644, 6.783], [1.978, 3.631, 11.066], [0.329, 9.528, 6.332], [1.758, 8.274, 10.038], [4.987, 1.571, 8.209], [0.3, 2.98, 12.922], [2.831, 7.302, 12.525], [9.874, 1.693, 7.214], [10.027, 9.772, 10.311], [9.468, 6.3, 14.539], [2.157, 7.042, 5.435], [6.542, 10.734, 12.303], [6.771, 7.088, 11.113], [3.011, 5.802, 9.95], [1.948, 6.409, 14.805], [5.635, 9.435, 7.625], [4.702, 1.822, 6.616], [6.578, 3.609, 8.511], [3.113, 8.473, 7.487], [2.331, 5.973, 13.261], [0.764, 1.062, 14.874], [1.97, 3.516, 8.522], [2.788, 4.211, 9.768], [10.328, 1.296, 8.699], [8.047, 4.34, 6.319], [5.491, 2.692, 9.284], [7.188, 3.207, 7.041], [5.518, 9.542, 6.012], [3.306, 3.166, 21.376], [10.305, 1.696, 22.769], [9.044, 7.967, 13.552], [6.801, 3.166, 21.381], [5.05, 5.653, 23.146], [5.056, 8.094, 23.197], [4.782, 4.932, 16.735], [5.057, 10.903, 23.142], [5.14, 9.227, 16.646], [5.163, 4.515, 19.582], [8.609, 9.907, 19.618], [10.0, 11.356, 19.107], [0.122, 7.153, 17.066], [0.27, 5.65, 15.772], [10.302, 5.694, 21.189], [10.3, 8.417, 21.384], [10.311, 10.945, 21.185], [5.437, 2.614, 14.795], [1.558, 10.9, 23.14], [1.304, 3.354, 17.774], [3.303, 5.694, 21.191], [1.349, 8.668, 17.528], [10.303, 3.168, 21.383], [4.884, 2.805, 16.864], [7.242, 7.703, 15.69], [3.304, 8.415, 21.386], [8.551, 5.653, 23.145], [8.689, 7.154, 19.444], [6.808, 8.413, 21.378], [6.931, 6.33, 19.216], [-0.138, 6.26, 19.104], [10.111, 4.738, 17.553], [1.558, 2.842, 23.193], [3.306, 1.696, 22.768], [3.511, 5.339, 18.952], [8.55, 8.098, 23.204], [9.045, 9.532, 14.574], [3.956, 10.252, 13.959], [8.402, 4.57, 19.588], [3.31, 10.94, 21.186], [6.804, 6.947, 22.773], [8.552, 4.283, 21.671], [7.516, 10.285, 16.965], [3.328, 3.19, 18.273], [8.314, 2.242, 14.964], [10.014, 2.245, 17.519], [6.802, 1.698, 22.772], [8.553, 9.533, 21.669], [3.371, 1.258, 16.66], [1.551, 5.65, 23.145], [8.558, 10.906, 23.137], [1.484, 4.608, 19.491], [3.428, 1.029, 19.007], [1.553, 9.531, 21.669], [5.07, 9.85, 19.586], [1.279, 7.619, 19.328], [6.804, 2.98, 16.942], [5.051, 2.846, 23.199], [5.053, 4.285, 21.671], [5.056, 9.531, 21.67], [1.547, 8.092, 23.199], [6.804, 10.943, 21.188], [10.299, 6.946, 22.774], [6.884, 10.75, 18.997], [6.635, 8.272, 18.245], [1.554, 4.284, 21.669], [3.301, 6.945, 22.776], [2.217, 5.086, 17.057], [8.552, 2.846, 23.198], [6.805, 5.691, 21.19], [8.375, 3.544, 17.907], [5.32, 1.572, 18.486], [4.524, 8.54, 18.254], [4.301, 3.006, 12.908], [4.917, 6.739, 15.068], [7.304, 5.523, 17.399], [2.891, 9.683, 18.502], [2.719, 10.86, 15.136], [-0.025, 10.112, 17.652], [2.69, 2.264, 14.07], [1.461, 1.65, 19.12], [8.164, 1.84, 19.08], [4.244, 9.012, 11.002], [0.132, 8.322, 12.378], [9.34, 11.099, 15.811], [7.039, 4.659, 14.636], [3.737, 7.286, 10.996], [2.027, 9.354, 15.764], [6.948, 2.794, 12.785], [5.309, 6.487, 11.454], [6.444, 5.919, 15.768], [4.694, 10.308, 12.27], [3.994, 1.28, 11.736], [7.483, 7.826, 12.344], [3.495, 6.162, 15.971]]}, "run_times": ["melt and quench of 2 cells with the learned potential PET-MAD, 64 runs (167 atoms): 2,076 to 5,847 s each on 4 vCPUs (AMD EPYC, Intel Xeon).", "r²SCAN relaxation, 128 runs (167 atoms): 122 to 1,165 s each on 16 vCPUs (AMD EPYC, Intel Xeon).", "HSE06 single point, 4 runs (167 atoms): 754 to 1,381 s each on 16 vCPUs (Intel Xeon)."]}